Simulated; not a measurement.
{"step": "SiF4* → SiF3* + F*", "face": "NiSi₂(111)", "about": "Part of a network of reactions for the thermal atomic layer deposition of NiSi2 on itself. The slab was cut from the crystal at rev-vdW-DF2's lattice (a = 5.437 Å), and is 10.9 Å thick, with its lowest 50% of atoms held and Si outermost. In rev-vdW-DF2 it had the lowest surface energy of 18 endings of 9 low-index faces that aren't polar, each in its smallest cell, at chemical potentials midway between those of the film's equilibria with its two neighbouring solids. In rev-vdW-DF2's tests of this slab with Cl, CO and an adatom, a finer k-mesh than the energies' moved an energy of adsorption by up to 0.02 eV (2.5%), a wider cell (where the site was the same) by 0.009 eV (1.1%), and more held layers by 0.01 eV (1.2%), where the percentages are of those energies' mean size.", "method": "Plane-wave PAW DFT in our DFT code. rev-vdW-DF2 made the structures and vibrations, from starts that learned potentials proposed, and r²SCAN+rVV10, optB88-vdW and RPBE are single points on those structures. optB88-vdW is close kin to rev-vdW-DF2, so their agreement shows little, and RPBE has no dispersion, so it binds large fragments too weakly. A star marks what is adsorbed. Each fragment is alone in its cell on a clean face, where a film that grows is crowded and rough. Energies are electronic, with no zero-point energy unless they say so. The slab is Ni36Si72, with its lowest 54 atoms held, in a cell of 1.15 nm² by 30 Å, with a dipole correction. Its k-mesh is 2×2 shifted for structures and 3×3 shifted for energies, which are extrapolated from a Gaussian smearing of 0.2 eV. Each energy had a search for lower electronic states. rev-vdW-DF2's also tested for a magnet, and the other methods have spin only where it found one. Wavenumbers are with the slab held still, so by the reduced mass the stretch of a bond to one of its atoms is too low, by up to about half where that atom is much the lighter. Reactants and products are each at their lowest found, and apart, from runs that aren't among those timed here. For a metal complex that any cycle doses, a whole silane, H2, O2, O3 and N2O, that is only among the forms in which it lands from the gas. Free molecules and solids were relaxed in rev-vdW-DF2 too, in cells and meshes of their own, and each method has one cutoff for them and the slab. Atoms count as bonded within 1.22 times the sum of their covalent radii plus 0.1 Å, and hollows of different stacking aren't told apart.", "search": "The learned potential PET-MAD began 18 scans and 40 guesses with the bonds half made, and refined the lowest, which it also tried at 24 other places. Another learned potential climbed from 32 copies of the lowest tops. DFT tried 2 of the lowest paths, and a lower one may exist. Moves between sites and conformers are taken to be faster than the step. One calculator jumped between all these structures, which is the likely cause of any warning on its trajectory's energy.", "known_errors": ["Against 15 barriers of small molecules on Ru, Rh, Ir and NiAl, derived from measurements (three are those of functionals that match molecular beams, one of them RPBE), the mean absolute error was 0.41 eV (46% of the mean size) in rev-vdW-DF2, 0.50 (55%) in r²SCAN+rVV10, 0.35 (39%) in optB88-vdW and 0.16 (18%) in RPBE. On average rev-vdW-DF2 put the 7 from the gas 0.56 eV (77%) too low, the 5 splittings on the surface 0.29 eV (31%) too low and the 3 recombinations 0.28 eV (22%) too high. In rev-vdW-DF2, 29 differences between them of over 0.2 eV (0.87 on average) were 58% off, and 86% had the right sign. So rev-vdW-DF2 missed our pass mark (0.2 eV and 25%, with differences under 50% off and 85% right in sign). RPBE met it. Trends between faces are barely tested. No measured case had a halogen, a precursor or a large ligand, or was on Mo or a silicide.", "A random 162 steps were searched again on PET-MAD alone, about three times as hard and from another seed. In rev-vdW-DF2 its top was over 0.1 eV lower (about 14% of a typical barrier) in 24, and that much higher in 11. Only 10 of the lower ones were converged saddles that lead to the products, and those were at most 0.5 eV lower.", "As a test of the program alone, VASP made r²SCAN+rVV10 single points on the same structures for 1099 steps of smaller fragments without spin. Its barriers differed from our DFT code's by a mean 0.004 eV (0.6% of their mean size), and by at most 0.03."], "outcome": "The top is a saddle that was converged on DFT's forces, with a negative curvature along its mode. DFT relaxations from its two sides gave the structures before and after it. Those could stop at 0.05 eV/Å, so either may be a shelf and no true minimum.", "top_above_the_reactants_eV": {"rev-vdW-DF2": 0.97, "r²SCAN+rVV10": 1.08, "optB88-vdW": 0.94, "RPBE": 1.26, "range": "0.32 eV, 30% of their mean size (0.14 eV without RPBE)"}, "top_above_the_free_molecule_eV": {"rev-vdW-DF2": 0.76, "r²SCAN+rVV10": 0.84, "optB88-vdW": 0.66, "RPBE": 1.34, "range": "0.68 eV, 76% of their mean size (0.18 eV without RPBE)", "signs": "agree"}, "reaction_energy_eV": {"rev-vdW-DF2": -0.58, "r²SCAN+rVV10": -0.65, "optB88-vdW": -0.59, "RPBE": -0.44, "range": "0.21 eV, 37% of their mean size (0.07 eV without RPBE)", "signs": "agree"}, "rates": {"about": "By transition-state theory, at kT/h over the highest in free energy of the top and the two sides, with no tunnelling, diffusion or count of equivalent paths. Where two fragments meet, a constant is per site, and is to be multiplied by both coverages. The adsorbate's atoms vibrate harmonically on a rigid slab, with imaginary modes and those under 50 cm⁻¹ raised to that, which understates the entropy of what is loosely bound.", "°C": [200, 300, 400], "forward": {"rev-vdW-DF2_zero_point_change_to_the_top_eV": -0.04, "rev-vdW-DF2_prefactor_over_the_top_at_300_°C_per_s": "3.1e+11", "log10_rate_constant_per_s": {"rev-vdW-DF2": [1.6, 3.4, 4.6], "r²SCAN+rVV10": [0.4, 2.3, 3.7], "optB88-vdW": [1.9, 3.6, 4.8], "RPBE": [-1.5, 0.8, 2.4], "range": [3.4, 2.8, 2.4], "range_without_RPBE": [1.5, 1.3, 1.1]}}, "backward": {"rev-vdW-DF2_zero_point_change_to_the_top_eV": -0.01, "rev-vdW-DF2_prefactor_over_the_top_at_300_°C_per_s": "1.4e+12", "log10_rate_constant_per_s": {"rev-vdW-DF2": [-4.1, -1.3, 0.7], "r²SCAN+rVV10": [-6.2, -3.0, -0.8], "optB88-vdW": [-4.0, -1.2, 0.8], "RPBE": [-5.8, -2.7, -0.4], "range": [2.2, 1.8, 1.6], "range_without_RPBE": [2.2, 1.8, 1.6]}}, "from_the_gas": {"about": "Of an ideal gas that is trapped at every collision, and then either leaves or takes this step, on 15 sites a nm².", "collisions_per_site_and_s_at_10_Pa": [7900.0, 7200.0, 6600.0], "log10_chance_per_collision": {"rev-vdW-DF2": [-11.5, -10.0, -8.8], "r²SCAN+rVV10": [-12.3, -10.6, -9.4], "optB88-vdW": [-10.5, -9.1, -8.1], "RPBE": [-17.7, -15.1, -13.2], "range": [7.2, 6.0, 5.1], "range_without_RPBE": [1.8, 1.5, 1.3]}}}, "in_rev-vdW-DF2": {"apart": {"SiF4*": "no bond to the slab", "F*": "F to 1 Si", "SiF3*": "Si to 1 Si"}, "along_the_path": {"before": {"eV_against_the_top_on_the_structures_mesh": -0.99, "parting_Si2–F4_Å": 1.57, "bonded": "no bond to the slab"}, "top": {"eV_against_the_top_on_the_structures_mesh": 0.0, "parting_Si2–F4_Å": 1.77, "bonded": "Si to 1 Si"}, "after": {"eV_against_the_top_on_the_structures_mesh": -1.48, "parting_Si2–F4_Å": 3.98, "bonded": "Si to 1 Si; F to 1 Si"}}, "at_the_top": {"bonds_to_the_slab_Å": {"Si2–Si(s)": [2.45]}, "own_bonds_Å": {"F1–Si2": 1.61, "Si2–F3": 1.66, "Si2–F4": 1.77, "Si2–F5": 1.6}, "bader_charge_e": -0.5, "bader_charges_e": {"F1": -0.85, "Si2": 2.89, "F3": -0.85, "F4": -0.85, "F5": -0.84}, "work_function_eV": {"clean": 4.74, "with_it": 5.9}, "largest_move_of_a_slab_atom_Å": 0.12, "wavenumbers_cm-1": "76i 11 42 71 109 141 187 306 343 353 412 460 717 767 899", "structure_Å": "F1 0.00 0.00 2.88; Si2 -0.71 1.36 2.37; F3 0.63 2.31 2.59; F4 -2.10 0.41 1.81; F5 -1.64 2.11 3.43; Si(s) -0.55 2.11 0.04"}}, "notes": ["SiF4* is taken as it lands from the gas, with no full bond from its Si to the slab. A form with one may be much lower, and may be the one in which it lands on another face."], "run_times": ["a search for a fragment's poses with the learned potential PET-MAD (113 atoms): 607 s on 16 vCPUs (AMD EPYC).", "a search for a step's saddles with the learned potential PET-MAD (113 atoms): 4,872 s on 16 vCPUs (Intel Xeon).", "rev-vdW-DF2 search for a saddle and its ends in our DFT code, with the learned potential PET-MAD choosing the steps, 2 runs (113 atoms): 759 to 1,209 s each on 16 vCPUs (AMD EPYC).", "rev-vdW-DF2 relaxation of a slab in our DFT code (108 atoms): 33 s on 16 vCPUs (AMD EPYC).", "rev-vdW-DF2 single point on a slab in our DFT code, with a search for lower electronic states, 3 runs (108 to 113 atoms): 26 to 382 s each on 16 vCPUs (AMD EPYC).", "r²SCAN+rVV10 single point on a slab in our DFT code, with a search for lower electronic states, 2 runs (108 to 113 atoms): 154 to 339 s each on 16 vCPUs (AMD EPYC, Intel Xeon).", "optB88-vdW single point on a slab in our DFT code, with a search for lower electronic states, 2 runs (108 to 113 atoms): 47 to 160 s each on 16 vCPUs (AMD EPYC, Intel Xeon).", "RPBE single point on a slab in our DFT code, with a search for lower electronic states, 2 runs (108 to 113 atoms): 34 to 50 s each on 16 vCPUs (AMD EPYC).", "searches for saddles and their ends with a learned potential, and not DFT (113 atoms): 29 s on one shared H100.", "rev-vdW-DF2 force constants of an adsorbate by finite differences in our DFT code (113 atoms): 1,727 s on 16 vCPUs (Intel Xeon)."]}